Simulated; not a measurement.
{"formula": "NiMn2Te2", "space_group": "Ibam", "property": "electric field gradients and quadrupole couplings", "method": {"name": "r²SCAN+rVV10", "program": "our DFT code", "known_error": "In our tests on 74 crystals, none a known magnet or with a U, 83 quadrupole couplings lay typically 10% from the measured ones, but small ones can be far off, and in four salts with nearly degenerate d orbitals Fe's Mössbauer splittings were mostly 1.6 to 3 times too large."}, "notes": ["The gradients are for atoms at rest. Vzz is the tensor's principal value of largest size. A coupling is the size of eQVzz/h, for the isotope's tabulated quadrupole moment Q (Stone, IAEA, INDC(NDS)-0833, 2021).", "Spin–orbit coupling is left out, which can move the gradients at and beside Te. In our tests it moved some heavy elements' by next to nothing, and Bi's in Bi₂Se₃ by over half.", "The gradient at Ni is less sure than the known error says. In our repeats of gradients over 0.3 × 10²¹ V/m² that passed our other checks, our DFT code's and VASP's sizes differed by over a quarter at 17 of 48 sites of Ni and 12 of 44 of Ir, against 4% of all others.", "The gradients are those of the magnetic state, whose order, uneven filling of the orbitals or slight distortion can give a site a gradient or an asymmetry that the structure's symmetry forbids. Where it makes a site's atoms differ, the largest is given. An NQR line leaves out the hyperfine field of that order, which would split it.", "The remaining notes are on the crystal's structure and ground state.", "Without a U, the gap in r²SCAN+rVV10 of a compound with moments on an open d shell can be several times too narrow.", "r²SCAN+rVV10 can choose the wrong magnetic order, or give one to a crystal that really has none."], "caution": "The crystal's structure or ground state is in some doubt; see the notes after the results.", "structure": {"cell": {"a": 6.099, "b": 11.679, "c": 5.616}, "sites": [["Ni", "4a", 0, 0, 0.25], ["Mn", "8j", 0.1913, 0.3913, 0], ["Te", "8j", 0.2417, 0.1388, 0]], "relaxed_in": "r²SCAN+rVV10", "starting_structure": "a calculated one from the Alexandria database"}, "values": {"sites": {"Ni": {"Vzz_1e21_V_per_m2": -0.34, "asymmetry": 0.43, "isotope": "61Ni", "quadrupole_coupling_size_MHz": 1.33, "highest_NQR_line_MHz": 0.685}, "Mn": {"Vzz_1e21_V_per_m2": 4.04, "asymmetry": 0.72, "Vzz_axis": "at 88° to its shortest bond (to Ni)", "isotope": "55Mn", "quadrupole_coupling_size_MHz": 32.3, "highest_NQR_line_MHz": 8.94}, "Te": {"Vzz_1e21_V_per_m2": 10.4, "asymmetry": 0.37}}}, "ground_state": {"method": "r²SCAN+rVV10", "program": "our DFT code", "energy_above_hull_meV_per_atom": 94, "magnetic_order": "antiferromagnetic"}, "notes_on_the_results": {"notes": ["By Löwdin's projections, Mn's d orbitals hold 5.49 electrons, and dxy + dx²−y² − (dxz + dyz)/2 − dz² is +0.08, with z along the axis of Vzz. These counts move charge from anions to cations, so they compare only between sites with like neighbours, and to about 0.03 electron. A positive imbalance makes Vzz more positive, but uneven p orbitals, which aren't counted, often outweigh it.", "The remaining notes are on the crystal's structure and ground state.", "The crystal's relaxation moved far from the starting structure.", "The crystal's strongest bonds, judged by their lengths, formed layers before its relaxation, and now form a three-dimensional network."]}, "run_times": {"this_property": ["Our DFT code, r²SCAN+rVV10 single point with electric field gradients (10 atoms, 240 k-points, spin-polarised): 26 s on 16 vCPUs (AMD EPYC).", "Our DFT code, r²SCAN+rVV10 single point (10 atoms, 240 k-points, spin-polarised): 61 s on 16 vCPUs (Intel Xeon).", "Together these used 23 vCPU-minutes."]}}